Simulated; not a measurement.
{"formula": "TiGeSi", "space_group": "C2/c", "property": "surface energy and work function", "of": {"face": "(0 1 0)", "termination": "Ge, with Ti at 0.71 Å beneath it as cut"}, "method": {"name": "r²SCAN on a slab", "program": "dft", "known_error": "In our r²SCAN tests, work functions were 0.2 eV too low on average and up to 0.7 (37 faces of 16 crystals), and five elements' mean surface energies within 21% of measurement; compounds' are untested."}, "notes": ["The surface stress is rough: in our test on one face of a metal, it went from 0.8 to 1.9 N/m with the mesh and the thickness.", "The slab is bare and stoichiometric. A learned potential (PET-OMat) chose its cut and starting positions, from which r²SCAN relaxed it. A reconstruction may have been missed, and no other thickness was tried."], "values": {"surface_energy_J_per_m2": 1.43, "work_function_eV": 4.61, "tensile_surface_stress_averaged_over_directions_N_per_m": 1.4, "outer_atoms_move_out_from_slab_middle_A": {"Ge": -0.09}}, "structure": {"cell": {"a": 4.901, "b": 8.438, "c": 4.963, "beta": 119.43}, "sites": [["Ti", "4e", 0, 0.1237, 0.25], ["Ge", "4e", 0, 0.7927, 0.25], ["Si", "4e", 0, 0.4634, 0.25]], "relaxed_in": "r²SCAN", "starting_structure": "an ordered model of a disordered alloy, made by putting other elements into a structure from the Materials Project or the Crystallography Open Database and relaxing it with the learned potential PET-OMat", "slab": {"atoms": 24, "thickness_A": 16.9, "surface_cell": {"a": 4.9, "b": 4.96, "gamma": 119.4}}}, "ground_state": {"method": "r²SCAN", "program": "dft", "energy_above_hull_meV_per_atom": 96, "magnetic_order": "none"}, "notes_on_the_results": {"notes": ["The cut breaks 18.9 Ti–Ge (2.84 Å), 9.4 Ge–Ge (2.59 Å), 9.4 Ge–Si (2.78 Å), 9.4 Ti–Si (2.87 Å) and 9.4 Ti–Ti (3.28 Å) bonds per nm², for the two new faces together.", "The remaining notes are on the crystal's structure and ground state.", "Another structure of this formula, one from Alexandria in space group Cmcm, lies 40 meV per atom below the crystal."]}, "run_times": {"this_property": ["The learned potential PET-OMat, first guess at the structure, which DFT may not use (6 atoms): 10 s on 4 vCPUs (AMD EPYC).", "The learned potential PET-OMat, screening and relaxations of candidate slabs, 3 runs (at most 112 atoms): from 33 s (1 face) to 2.3 min (13 faces) on 16 vCPUs, summing to 3.4 min.", "r²SCAN relaxation in a fixed cell, 3 runs (24 atoms, 64 k-points, cell with vacuum): from 24 s (4 steps) to 39 s (7 steps) on 16 vCPUs (AMD EPYC), summing to 97 s.", "r²SCAN single point, 6 runs: from 8 s (6 atoms, 2,160 k-points) to 36 s (24 atoms, 132 k-points, cell with vacuum) on 16 vCPUs (AMD EPYC), summing to 2.3 min.", "Together these used 2.0 vCPU-hours.", "These runs were for 3 cuts of its faces together."]}}